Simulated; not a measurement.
{"formula": "ZrNiGa5", "space_group": "P4/mmm", "property": "orbital make-up of the electronic states", "method": {"name": "r²SCAN, with Löwdin's projections of the states", "program": "our DFT code", "known_error": "In our tests on 61 crystals, our DFT code and VASP agreed within 0.05 eV on a centre and 1 point on a share nine times in ten, but another choice of orbitals often changes a share by 10 to 60% of itself, and typically moves a centre by 0.1 eV, or by 0.3 for an early metal's d and 0.7 for a metal's p."}, "notes": ["Our DFT code projects the states on free atoms' orbitals, made orthogonal by Löwdin's method, and our own script averages over energy, so counts and shares are approximate.", "A shell's centre is the mean energy of the middle 80% of its filled states, over all its element's atoms, and its marks are the means around their 10% and 90% points. Its count includes its share of the bonds, so a formally empty shell has one too.", "Energies are from the Fermi level, and states are counted down to −12 eV, or −17 for Zr 4d, Ga 4s and Ga 4p. A shell may have gaps between its marks, so its centre is a mean and needn't be a level. Weight in a distant band can pull a mark far out, and the centre too.", "Densities of states are of both spins, and are converged to about 5%, except beside narrow peaks and in dips. Those at the Fermi level are averaged over about 0.1 eV, so beside a steep edge they take in its tail.", "The rest of the states lies in shells that aren't named, such as most elements' outer s, or in no orbital, as between the atoms. Most metals' empty p shells aren't projected on, so their neighbours' counts and shares take in part of that weight."], "structure": {"cell": {"a": 4.131, "c": 6.594}, "sites": [["Zr", "1a", 0, 0, 0], ["Ni", "1b", 0, 0, 0.5], ["Ga", "1c", 0.5, 0.5, 0], ["Ga", "4i", 0, 0.5, 0.3033]], "relaxed_in": "r²SCAN", "starting_structure": "a calculated one from the Alexandria database"}, "values": {"filled_shells": {"Zr 4d": {"electrons_per_atom": 3.3, "centre_eV": -3.08, "lower_mark_eV": -7.1, "upper_mark_eV": -0.7}, "Ni 3d": {"electrons_per_atom": 8.9, "centre_eV": -2.86, "lower_mark_eV": -4.2, "upper_mark_eV": -1.6}, "Ga 4s": {"electrons_per_atom": 1.1, "centre_eV": -7.16, "lower_mark_eV": -10.5, "upper_mark_eV": -2.9}, "Ga 4p": {"electrons_per_atom": 2.1, "centre_eV": -4.35, "lower_mark_eV": -9.1, "upper_mark_eV": -1.2}}, "states_at_the_fermi_level_per_eV_per_atom": 0.34, "mean_states_per_eV_per_atom_in_ranges_from_the_fermi_level": {"−1.5 to 0 eV": 0.3, "−0.3 to 0 eV": 0.38, "0 to 0.3 eV": 0.36, "0 to 1.5 eV": 0.44}, "shares_at_the_fermi_level_percent": {"Ga 4p": 42, "Zr 4d": 22, "Ga 4s": 17, "Ni 3d": 15, "the rest": 5}, "states_at_the_fermi_level_per_eV_per_atom_of_its_element": {"Zr 4d": 0.53, "Ni 3d": 0.36, "Ga 4s": 0.079, "Ga 4p": 0.2}}, "ground_state": {"method": "r²SCAN", "program": "our DFT code", "energy_above_hull_meV_per_atom": 38, "magnetic_order": "none"}, "notes_on_the_results": {"notes": ["Within 1.5 eV of the Fermi level the density of states, per eV and atom and averaged over about 0.1 eV, is highest (0.52) at +0.95 eV. Within 1.5 eV of the Fermi level it is lowest (0.24) at −0.80 eV."]}, "run_times": {"this_property": ["Our DFT code, r²SCAN single point with density of states (7 atoms, 486 k-points, 2,560-point k-mesh for the density of states): 37 s on 4 vCPUs (AMD EPYC)."]}}